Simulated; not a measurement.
{"formula": "Li2Ba3TaO6", "space_group": "P-3m1", "property": "Bader charges", "method": {"name": "r²SCAN, with Bader's analysis of the density", "program": "our DFT code", "known_error": "In our tests on over 100 crystals, our DFT code's and VASP's mean charges of an element differed by 0.01 e in the median, and by about 0.3 e at most, in perchlorates, where our DFT code's match a calculation with all the electrons."}, "notes": ["A Bader charge is not an oxidation state: in a salt it's usually smaller, and in an alloy it also counts how the atoms share the space.", "Our own script averages the atoms' charges, and gives any maximum of the density on a bond between two like atoms of a non-metal or metalloid to those atoms.", "Electrons between the atoms, as in an electride, count as an atom's unless the density has a maximum there.", "The values leave out spin–orbit coupling.", "The remaining notes are on the crystal's structure and ground state.", "Without a U, r²SCAN can turn an insulating oxide or halide with moments into a metal.", "r²SCAN can give a metal moments that are too large, or that the real one lacks, and can choose the wrong order."], "caution": "The crystal's structure or ground state is in some doubt; see the notes after the results.", "values": {"mean_charges_e": {"Li": 0.87, "Ba": 1.35, "Ta": 2.94, "O": -1.45}, "mean_basin_volumes_Å3": {"Li": 3.6, "Ba": 31.4, "Ta": 8.8, "O": 15.9}}, "structure": {"cell": {"a": 5.842, "c": 6.963}, "sites": [["Li", "2d", "1/3", "2/3", 0.2338], ["Ba", "1a", 0, 0, 0], ["Ba", "2d", "1/3", "2/3", 0.6429], ["Ta", "1b", 0, 0, 0.5], ["O", "6i", 0.1598, 0.8402, 0.3304]], "relaxed_in": "r²SCAN", "starting_structure": "a calculated one from the Alexandria database"}, "ground_state": {"method": "r²SCAN", "program": "our DFT code", "energy_above_hull_meV_per_atom": 22, "magnetic_order": "ferromagnetic", "kind_of_order_is_decided_in_this_method": false}, "notes_on_the_results": {"notes": ["The remaining notes are on the crystal's structure and ground state.", "The magnetic order is undecided, since no order with opposed spins was tried.", "The ground state's Fermi level lies about 1.4 eV above a gap of about 1.3 eV, with 1 electron between them for every 12 atoms."]}, "run_times": {"this_property": ["Our DFT code, r²SCAN single point with Bader charges, 2 runs (12 atoms, 525 k-points, spin-polarised): 26 to 35 s each on 16 vCPUs (Intel Xeon)."]}}